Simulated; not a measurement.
{"formula": "ZrFe2B2", "space_group": "I4/mmm", "property": "relaxed structure and formation energy", "method": {"name": "r²SCAN", "program": "dft", "known_error": "On magnetic metals in our tests, it missed measured formation enthalpies by 0.08 eV per atom and volumes by 2% on average. Its competing phases and elements may have used any of our builds. Put on one zero, their energies agreed within 0.13 meV per atom in nine of ten, but about one magnetic run in fifty ended in another state."}, "notes": ["A learned potential took the relaxation's first steps, and DFT finished it. No distortion of lower symmetry was looked for, except any that an order of spins or orbitals brings, so the crystal may be unstable against one.", "The hull is built from a list of measured and predicted phases of these elements, in the same method. Most of those were relaxed by a learned potential and then loosely by DFT, which in a few left the potential's cell as it was.", "In our tests the cohesive energies of 22 transition metals missed by 0.4 eV per atom on average, and a compound carries its elements' errors in proportion.", "The states at the Fermi level are averaged over about 0.1 eV.", "The formation energy is relative to ω-Zr (lower in r²SCAN than its usual form), ferromagnetic bcc Fe and α-rhombohedral B.", "Our list of phases has no other structure of this formula, so none was compared.", "r²SCAN puts the magnetic metals Cr, Fe and Co too low in energy beside many of their compounds, so one that has been made can seem unstable, most of all where that element is among its competing phases. In our tests, the formation energies of CoSb, Co₂P, Zr₂Co, HfCo₂, FeGe, FeSi and Cr₃Si lay about 0.1 to 0.2 eV per atom above measured ones, but those of Pt's alloys with Cr or Fe (CrPt₃, FePt, FePt₃ and Fe₃Pt) lay about as far below.", "r²SCAN can give a metal moments that are too large, or that the real one lacks, and can choose the wrong order."], "structure": {"cell": {"a": 3.394, "c": 9.26}, "sites": [["Zr", "2a", 0, 0, 0], ["Fe", "4d", 0, 0.5, 0.25], ["B", "4e", 0, 0, 0.4029]], "relaxed_in": "r²SCAN", "before_relaxation": {"source": "a calculated one from the Open Quantum Materials Database", "space_group": "I4/mmm", "cell": {"a": 3.408, "c": 9.17}, "sites": [["Zr", "2a", 0, 0, 0], ["Fe", "4d", 0, 0.5, 0.25], ["B", "4e", 0, 0, 0.4001]]}}, "values": {"formation_energy_eV_per_atom": -0.549, "energy_above_hull_meV_per_atom": 89, "cohesive_energy_eV_per_atom": 6.03, "band_gap_eV": 0.0, "states_at_fermi_level_per_eV_per_atom": 0.29, "unenhanced_sommerfeld_coefficient_mJ_per_K2_per_mol_of_atoms": 0.69, "density_g_per_cm3": 6.99, "volume_Å3_per_atom": 10.66, "magnetic_order": "ferromagnetic", "kind_of_order_is_decided_in_this_method": true, "net_moment_μB_per_formula_unit": 3.95, "dimensions_of_bonding": 3, "is_polar": false, "nearest_neighbours_Å": {"B–B": 1.8, "Fe–B": 2.21, "Zr–B": 2.56}, "neighbours": {"Zr": "8 B at 2.56 Å, 8 Fe at 2.87 Å and 4 Zr at 3.39 Å", "Fe": "4 B at 2.21 Å, 4 Fe at 2.40 Å and 4 Zr at 2.87 Å [FeB₄ tetrahedron, angles 100 to 114°]", "B": "1 B at 1.80 Å, 4 Fe at 2.21 Å and 4 Zr at 2.56 Å"}, "lowest_mixture_of_other_formulas": [{"formula": "ZrB2", "space_group": "P6/mmm", "share_of_atoms": 0.6, "formation_energy_eV_per_atom": -1.063, "structure_is_from": "the Materials Project"}, {"formula": "Fe", "share_of_atoms": 0.4}], "energy_above_that_mixture_meV_per_atom": 89}, "notes_on_the_results": {"notes": ["The relaxed crystal is itself among the listed phases, one from OQMD.", "Its electrons could fill whole bands, but these overlap the next by at least 1.35 eV."]}, "run_times": {"relaxation_and_ground_state": ["The learned potential PET-OMat, first guess at the structure, which DFT may not use (5 atoms): 15 s on 4 vCPUs (Intel Xeon).", "r²SCAN single point, 14 runs: from 5 s (5 atoms, 200 k-points, spin-polarised) to 23 s (10 atoms, 864 k-points, spin-polarised) on 4 vCPUs (AMD EPYC), summing to 2.8 min.", "r²SCAN single point, 4 runs (spin-polarised, light settings): from 8 s (10 atoms, 512 k-points) to 17 s (20 atoms, 256 k-points) on 16 vCPUs (AMD EPYC), summing to 45 s.", "r²SCAN relaxation (5 atoms, 800 k-points, spin-polarised, 7 steps): 16 s on 4 vCPUs (AMD EPYC).", "r²SCAN relaxation, 2 runs (10 atoms, spin-polarised, 6 steps): 11 s (384 k-points) and 16 s (864 k-points) on 16 vCPUs (AMD EPYC).", "r²SCAN single point, 3 runs (spin-polarised, light settings): from 12 s (10 atoms, 432 k-points) to 20 s (5 atoms, 800 k-points) on 4 vCPUs (AMD EPYC), summing to 51 s.", "r²SCAN relaxation (5 atoms, 800 k-points, spin-polarised, 7 steps): 2.2 min on 4 vCPUs (AMD EPYC).", "r²SCAN single point with band energies (5 atoms, 1,728 k-points, bands at 348 k-points, spin-polarised): 7 s on 16 vCPUs (AMD EPYC).", "Together these used 46 vCPU-minutes."]}}